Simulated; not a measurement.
{"formula": "TiTaFeRu", "space_group": "P4mm", "property": "magnetic ground state among collinear orders", "method": {"name": "r²SCAN", "program": "dft", "known_error": "On metals of V to Ni other than oxides and halides in our tests, it told rightly whether a magnet has a net moment or is an antiferromagnet in 82 of 96, made strong magnets' net moments 14% too large on average, and gave moments to 13 of 22 that have no magnetic order. Its competing phases and elements may have used any of our builds. Put on one zero, their energies agreed within 0.13 meV per atom in nine of ten, but about one magnetic run in fifty ended in another state."}, "notes": ["The moments are spins alone, and a site's is that within a sphere whose radius is about 0.4 of its atom's shortest bond.", "The values with spin–orbit coupling rest on a further run, with no atom moved and the spins started along c. All the others leave it out.", "The polarisation is averaged over about 0.1 eV.", "Moments that are too large can reverse the polarisation's sign, as they do in iron.", "r²SCAN puts the magnetic metals Cr, Fe and Co too low in energy beside many of their compounds, so one that has been made can seem unstable, most of all where that element is among its competing phases.", "In our tests r²SCAN made most magnetic metals' net moments too large, a few by over half. A weak moment can be several times too large, and even a large one may not be real."], "caution": "Some of these results are doubtful; see the notes after them.", "structure": {"cell": {"a": 3.072, "c": 6.134}, "sites": [["Ti", "1a", 0, 0, 0], ["Ta", "1a", 0, 0, 0.4835], ["Fe", "1b", 0.5, 0.5, 0.2397], ["Ru", "1b", 0.5, 0.5, 0.7462]], "relaxed_in": "r²SCAN", "starting_structure": "a calculated one from the Alexandria database"}, "values": {"magnetic_order": "ferromagnetic", "kind_of_order_is_decided_in_this_method": true, "net_moment_μB_per_formula_unit": 0.88, "magnetisation_T": 0.18, "site_moments_μB": {"Ti": -0.31, "Ta": -0.18, "Fe": 1.66, "Ru": 0.06}, "spin_polarisation_at_fermi_level_percent": 50, "with_spin_orbit": {"sizes_of_spin_moments_μB": {"Ti": 0.31, "Ta": 0.17, "Fe": 1.65}, "net_spin_moment_μB_per_formula_unit": 0.89}, "without_it_on_the_same_k_points": {"sizes_of_spin_moments_μB": {"Ti": 0.31, "Ta": 0.17, "Fe": 1.65}, "net_spin_moment_μB_per_formula_unit": 0.89}, "list_of_orders": [{"order": "parallel spins", "energy_meV_per_magnetic_atom": 0}, {"order": "spins opposed in none of the Fe–Fe pairs at 3.07 Å and 1/6 at 6.14 Å", "energy_meV_per_magnetic_atom": 16.2}, {"order": "spins opposed in none of the Fe–Fe pairs at 3.07 Å and 1/3 at 6.14 Å", "energy_meV_per_magnetic_atom": 34}, {"order": "spins opposed in half of the Fe–Fe pairs at 3.07 Å and none at 6.14 Å", "energy_meV_per_magnetic_atom": 55}, {"order": "spins opposed in all of the Fe–Fe pairs at 3.07 Å and none at 6.14 Å", "energy_meV_per_magnetic_atom": 117}]}, "ground_state": {"method": "r²SCAN", "program": "dft", "energy_above_hull_meV_per_atom": 65}, "notes_on_the_results": {"notes": ["By their coarse meshes of k-points, the list's energies can be several meV off.", "The opposed moments on Ti are too small to count in the order's name, and over 0.5 μB they would make it ferrimagnetic.", "This is the lowest state found from 14 collinear starts. The list's distances and energies, per Fe, are from rougher runs with fewer k-points, on the structure relaxed from parallel spins. With the two compared states relaxed and with the full k-points, the best other state of short period (spins opposed in none of the pairs at 3.07 Å and 1/3 at 6.14 Å) lies 31 meV per Fe higher. An order that turns over less often, as with two layers up and two down, or unevenly, as with one spin in four, lies closer to parallel spins, at +15.5 meV per Fe with the full k-points, but isn't counted as the best other state. The list leaves out further states, from +95 up."]}}